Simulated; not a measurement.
{"formula": "Cs2NaBP2", "space_group": "C2/m", "property": "orbital make-up of the electronic states", "method": {"name": "r²SCAN+rVV10, with Löwdin's projections of the states", "program": "our DFT code", "known_error": "In our tests on 61 crystals, our DFT code and VASP agreed within 0.05 eV on a centre and 1 point on a share nine times in ten, but another choice of orbitals often changes a share by 10 to 60% of itself, and typically moves a centre by 0.1 eV, or by 0.3 for an early metal's d and 0.7 for a metal's p."}, "notes": ["Our DFT code projects the states on free atoms' orbitals, made orthogonal by Löwdin's method, and our own script averages over energy, so counts and shares are approximate.", "A shell's centre is the mean energy of the middle 80% of its filled states, over all its element's atoms, and its marks are the means around their 10% and 90% points. Its count includes its share of the bonds, so a formally empty shell has one too.", "Energies are from the valence-band top, and states are counted down to −17 eV. A shell may have gaps between its marks, so its centre is a mean and needn't be a level. Weight in a distant band can pull a mark far out, and the centre too.", "The shares of the highest filled and the lowest empty state are means over any states that are degenerate with them. Those within 0.3 eV can differ, since a flatter band nearby can outweigh that state.", "The empty d shell of Cs isn't projected on, so the other atoms' shares take in part of that weight.", "These states are calculated without spin–orbit coupling, which would split Cs 5p.", "The remaining notes are on the crystal's structure and ground state.", "The gap in r²SCAN+rVV10 is typically 20 to 30% too narrow, by our tests."], "caution": "Some of these results are doubtful; see the notes after them.", "values": {"filled_shells": {"Cs 5p": {"electrons_per_atom": 5.9, "centre_eV": -8.86, "lower_mark_eV": -9.3, "upper_mark_eV": -8.5}, "B 2p": {"electrons_per_atom": 2.5, "centre_eV": null, "lower_mark_eV": null, "upper_mark_eV": -1.6}, "P 3p": {"electrons_per_atom": 4.2, "centre_eV": -1.57, "lower_mark_eV": -4.1, "upper_mark_eV": -0.2}}, "shares_within_0.3_eV_of_the_valence_band_top_percent": {"P 3p": 92, "the rest": 8}, "shares_within_0.3_eV_of_the_conduction_band_bottom_percent": {"B 2p": 38, "P 3p": 13, "the rest": 49}, "shares_of_the_highest_filled_state_percent": {"P 3p": 96, "the rest": 4}, "shares_of_the_lowest_empty_state_percent": {"B 2p": 45, "P 3p": 11, "the rest": 44}}, "structure": {"cell": {"a": 12.627, "b": 5.332, "c": 12.615, "beta": 118.12}, "sites": [["Cs", "4i", 0.0909, 0, 0.4021], ["Cs", "4i", 0.332, 0, 0.8198], ["Na", "4i", 0.3388, 0, 0.1234], ["B", "2a", 0, 0, 0], ["B", "2d", 0, 0.5, 0.5], ["P", "4i", 0.0899, 0, 0.9263], ["P", "4i", 0.3637, 0, 0.3638]], "relaxed_in": "r²SCAN+rVV10", "starting_structure": "a calculated one from the Alexandria database"}, "ground_state": {"method": "r²SCAN+rVV10", "program": "our DFT code", "energy_above_hull_meV_per_atom": 0, "magnetic_order": "none"}, "notes_on_the_results": {"notes": ["Part of B 2p lies far down, among the s bands, which pull its lower mark down to −9.7 eV, and can pull its centre too, which comes out at −3.85 eV, so neither is given as a value.", "The highest energy at which Cs 5p holds most of the states is −8.41 eV, and the next band begins 3.85 eV above that.", "The rest of the states lies in shells that aren't named, such as most elements' outer s, or in no orbital, as between the atoms. At the conduction-band bottom it is so large that the named shells are a poor description. Most metals' empty p shells aren't projected on, so their neighbours' counts and shares take in part of that weight."]}, "run_times": {"this_property": ["Our DFT code, r²SCAN+rVV10 single point with density of states (12 atoms, 6×6×6 k-mesh, 12×12×12 k-mesh for the density of states): 53 s on 16 vCPUs (AMD EPYC)."]}}